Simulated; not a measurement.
{"property": "hyperfine couplings of a paramagnetic defect, as ESR and ENDOR would see them", "host": "monoclinic HfO₂", "formula": "HfO2", "defect": "Nb on a site of Hf next to Sc on a site of Hf", "symbol": "Nb_Hf–Sc_Hf", "charge": 1, "spin_S": "1/2", "method": "Every coupling is calculated by DFT, and not measured, in the plane-wave PAW program VASP 6.6.1 (a patched build), with the tensors as in Szász, Hornos, Marsman and Gali (Phys. Rev. B 88, 075202). Each is under its method's name: the screened hybrid HSE06; DD-PBE0, an unscreened hybrid with a share of 1/ε∞ = 0.22 of exact exchange (with ε∞ from r²SCAN in our DFT code); the meta-GGA r²SCAN; or the GGA PBEsol. With less exact exchange a trapped carrier tends to spread further. The cell has 144 sites, on r²SCAN's lattice from our DFT code, with the Γ point alone, a cutoff of 400 eV and the PAW files Hf_sv, Nb_sv, O and Sc_sv. The starting structure and the spin came from an earlier search over sites, shapes and spins, in r²SCAN and HSE06 in our DFT code. HSE06 relaxed it at that spin, aiming at forces under 0.05 eV/Å. Each method was then made self-consistent at that one structure and spin, from HSE06's orbitals. The contact term includes VASP's perturbative term for the core's polarisation at Nb, O and Sc, which VASP finds with a GGA's potential in every method. It leaves out the frozen core's polarisation at Hf. No quadrupole coupling is given for Hf, as the field gradient there depends too much on the PAW file or on spin–orbit coupling. The calculation is scalar-relativistic, with no spin–orbit coupling, and so has no g shift and no orbital term. It has no vibrations either. Nuclear spins, moments and abundances are from EasySpin's table, after Stone (IAEA INDC(NDS)-0658 and 0650).", "lab_check": "For nuclei other than transition-metal guests' own, the method passed its check against 73 measured couplings of 45 centres: HSE06's median error in a coupling's size was 7%, with 65 within 30%. DD-PBE0's was 7%, r²SCAN's 10% and PBEsol's 19%. HSE06's median error in 16 measured quadrupole couplings' sizes was 8%, and 58 of 71 centres had the point group of their source's model. Signs weren't checked, and many of the measured values were read from abstracts or from others' tables. Another 8 measured centres have no finished calculation.", "known_error": "In tests in HSE06 on a few centres, the largest coupling of the atom with the most spin changed by up to 7% in a cell twice as large (5 centres, in SiC, AlN, Si₃N₄ and HfO₂), by up to 3% with a higher cutoff and finer grids (9 centres), and by under 1% when relaxed further (10). In the first two of those tests, weaker couplings changed by up to 11% and 6%. All of those were at the Γ point. For five more centres in smaller cells of InGaZnO₄, In₂O₃ and ZnO, three of them at a mean-value point, the higher cutoff and finer grids changed none by over 4%. In narrower gaps the spin reaches further, and the errors are larger: for Se⁺ in Si, in PBEsol, 512 sites on a mesh changed the nearest Si's coupling by about 20%, and a weaker one by over a factor of two. Each PAW file was tested on a few small radicals or free ions, against all-electron X2C in PySCF in the same functional, with the coupling's operator by our own code. Each isotope below has VASP's error in a for the worst test with s-like spin, and for the worst with pure p or d spin, whose a comes from polarisation alone, where there was such a test. Those errors are percentages of the all-electron HSE06 value, and a positive one lies on the side away from zero. With p or d spin, much of r²SCAN's and PBEsol's difference from HSE06 in a is this error in the core's treatment, so b and the atoms' spins compare the functionals more fairly. The field gradients weren't tested in that way. Quadrupole couplings of B, Zn, Ga, Ge and In may be somewhat off. Searching 61 defects again, with three times the random moves, found a lower state at 7 of their 183 stable charges (4%).", "definitions": "Couplings are for H = S·A·I, with the state's whole spin S, and include the sign of the isotope's magnetic moment. The isotropic part a is the contact term. The axial part b is half of the dipolar principal value of largest size, so an axial tensor has a + 2b along its axis and a − b across it. At g = 2, 28.0 MHz splits a line by 1 mT. Vzz is the electric field gradient's principal value of largest size, and η is |Vxx − Vyy|/|Vzz|. In the methods other than HSE06, b and Vzz are from the principal values whose axes lie nearest to HSE06's. An atom's spin is the net spin, in electrons, of all the space that is nearer to it than to any other atom, so a vacancy's is shared among its neighbours. The parts by angular momentum are those within its PAW sphere, which misses much of a diffuse orbital and can take in some of a neighbour's. Places are in Å from the defect's middle. They and the axes are in the Cartesian frame of the primitive cell below. A small v is a vacancy.", "structure_in_HSE06": {"in_words": "One Nb lies on a 7-fold site of Hf, with 7 O at 1.88 to 2.28 Å. One Sc lies on a 7-fold site of Hf, with 7 O at 2.12 to 2.28 Å. Those two atoms are 3.87 Å apart.", "atoms_as_element_x_y_z_spin": ["Nb -1.48 -1.23 0.23 0.00", "Sc 1.48 1.23 -0.23 -0.01", "O -0.38 0.14 -0.44 0.01", "O 0.12 -2.33 0.51 0.00", "O -0.80 -0.64 2.08 0.00", "O -2.13 -2.66 -1.09 0.00", "O -3.01 -0.18 1.17 0.00", "O 2.05 -0.19 1.23 0.00", "O 0.59 2.02 -1.99 0.05", "O 2.49 -0.25 -1.41 0.00", "O 2.98 2.44 -1.19 0.00", "O 0.10 2.73 0.57 0.82", "O -2.62 -0.23 -1.37 0.00", "O -2.59 -2.80 1.45 0.00", "O 2.49 2.39 1.45 0.00"]}, "spin_on_all_atoms_by_element": {"HSE06": {"Hf": -0.03, "Nb": 0.0, "O": 1.04, "Sc": -0.01}, "DD-PBE0": {"Hf": -0.03, "Nb": 0.0, "O": 1.04, "Sc": -0.01}, "r²SCAN": {"Hf": -0.04, "Nb": 0.0, "O": 1.05, "Sc": -0.01}, "PBEsol": {"Hf": -0.04, "Nb": 0.0, "O": 1.05, "Sc": -0.01}}, "isotopes": {"⁴⁵Sc": {"I": "7/2", "γ/2π_MHz/T": 10.359, "Q_barn": -0.22, "natural_abundance_percent": 100.0, "tests_on_radicals": {"with pure d spin": {"all_electron_a_in_HSE06_MHz": -230, "VASP's_error_percent": {"HSE06": 3, "r²SCAN": -24, "PBEsol": 4}}, "with s-like spin": {"all_electron_a_in_HSE06_MHz": 1569, "VASP's_error_percent": {"HSE06": -4, "r²SCAN": 1, "PBEsol": -4}}, "VASP's_error_in_b_in_HSE06_percent": 13}}, "⁹³Nb": {"I": "9/2", "γ/2π_MHz/T": 10.452, "Q_barn": -0.32, "natural_abundance_percent": 100.0, "tests_on_radicals": {"with pure d spin": {"all_electron_a_in_HSE06_MHz": -672, "VASP's_error_percent": {"HSE06": -18, "r²SCAN": -32, "PBEsol": -20}}}}, "¹⁷O": {"I": "5/2", "γ/2π_MHz/T": -5.774, "Q_barn": -0.0256, "natural_abundance_percent": 0.038, "tests_on_radicals": {"with s-like spin": {"all_electron_a_in_HSE06_MHz": -275, "VASP's_error_percent": {"HSE06": 3, "r²SCAN": 15, "PBEsol": 6}}, "with pure p spin": {"all_electron_a_in_HSE06_MHz": -58.8, "VASP's_error_percent": {"HSE06": 5, "r²SCAN": 69, "PBEsol": 19}}, "VASP's_error_in_b_in_HSE06_percent": 2}}, "¹⁷⁷Hf": {"I": "7/2", "γ/2π_MHz/T": 1.728, "Q_barn": 3.37, "natural_abundance_percent": 18.6, "tests_on_radicals": {"with pure d spin": "none", "with s-like spin": {"all_electron_a_in_HSE06_MHz": 511, "VASP's_error_percent": {"HSE06": 10, "r²SCAN": 10, "PBEsol": 12}}, "VASP's_error_in_b_in_HSE06_percent": -7}}}, "about_the_shells": "No symmetry was imposed on the runs. The approximate point group has those of the crystal's operations that keep the nearby atoms within 0.07 Å (0.2 Å in a flexible network, if its bonds match), and the main spins and their couplings within 15%, in HSE06 or on a mesh if one was run. Spins and tensors are averaged over it, since the supercell and its k-point often have less symmetry than the defect. Where they split like nuclei by more than that, the group found is too low. A shell is the nuclei of one element that lie about as far from the defect's middle and whose principal values match within about 5% of the largest, by symmetry or by chance. Its values are their mean, and its place, neighbours and axis are those of one of them. Only the defect's own atoms, those with the most spin and the most strongly coupled are given, and none that lies nearly as close to the defect's image in the next cell. The values are for one frozen structure, whose spin can be gathered on fewer atoms than ESR finds. A real centre that hops or tunnels between like distortions shows their average, and one on another of the host's sites may differ.", "approximate_point_group": "C1", "shells": [{"nucleus": "⁴⁵Sc", "count": 1, "role": "the defect's own", "place_Å": "1.48 1.23 -0.23", "from_the_nearest_atom_with_the_most_spin_Å": 2.19, "neighbours": "7 O at 2.12 to 2.28 Å", "spin_on_each_atom": {"HSE06": -0.007, "DD-PBE0": -0.007, "r²SCAN": -0.009, "PBEsol": -0.007}, "spin_in_its_sphere_in_HSE06": {"s": -0.001, "p": -0.002, "d": -0.008}, "isotropic_a_MHz": {"HSE06": -12.1, "DD-PBE0": -11.7, "r²SCAN": -13.5, "PBEsol": -8.2}, "core's_part_of_a_in_HSE06_MHz": 1.11, "axial_b_MHz": {"HSE06": 0.47, "DD-PBE0": 0.46, "r²SCAN": 0.28, "PBEsol": 0.26}, "principal_values_in_HSE06_MHz": [-12.7, -12.4, -11.1], "axis_of_b_in_HSE06": "-0.37 0.92 0.15", "quadrupole_coupling_eQVzz/h_MHz": {"HSE06": 13.9, "DD-PBE0": 13.8, "r²SCAN": 13.3, "PBEsol": 12.5}, "η_in_HSE06": 0.19}, {"nucleus": "⁹³Nb", "count": 1, "role": "the defect's own", "place_Å": "-1.48 -1.23 0.23", "from_the_nearest_atom_with_the_most_spin_Å": 4.27, "neighbours": "7 O at 1.88 to 2.28 Å", "spin_on_each_atom": {"HSE06": -0.001, "DD-PBE0": -0.001, "r²SCAN": -0.001, "PBEsol": -0.002}, "spin_in_its_sphere_in_HSE06": {"d": -0.001}, "isotropic_a_MHz": {"HSE06": 0.24, "DD-PBE0": 0.2, "r²SCAN": -0.27, "PBEsol": -1.18}, "core's_part_of_a_in_HSE06_MHz": 0.04, "axial_b_MHz": {"HSE06": -0.13, "DD-PBE0": -0.13, "r²SCAN": -0.13, "PBEsol": 0.0}, "principal_values_in_HSE06_MHz": [0.49, 0.26, -0.03], "quadrupole_coupling_eQVzz/h_MHz": {"HSE06": -55.9, "DD-PBE0": -55.7, "r²SCAN": -54.2, "PBEsol": -53.5}, "η_in_HSE06": 0.31}, {"nucleus": "¹⁷O", "count": 1, "role": "the one with the most spin in HSE06", "place_Å": "0.10 2.73 0.57", "neighbours": "2 Hf at 2.15 to 2.23 Å and 1 Sc at 2.19 Å", "spin_on_each_atom": {"HSE06": 0.817, "DD-PBE0": 0.798, "r²SCAN": 0.684, "PBEsol": 0.497}, "spin_in_its_sphere_in_HSE06": {"s": 0.012, "p": 0.653}, "isotropic_a_MHz": {"HSE06": -44.7, "DD-PBE0": -41.9, "r²SCAN": -80.7, "PBEsol": -18.3}, "core's_part_of_a_in_HSE06_MHz": 103, "axial_b_MHz": {"HSE06": -121, "DD-PBE0": -119, "r²SCAN": -103, "PBEsol": -72.6}, "principal_values_in_HSE06_MHz": [-287, 76.8, 76.1], "axis_of_b_in_HSE06": "-0.47 -0.57 0.67", "quadrupole_coupling_eQVzz/h_MHz": {"HSE06": -14.3, "DD-PBE0": -14.0, "r²SCAN": -11.7, "PBEsol": -7.74}, "η_in_HSE06": 0.1}, {"nucleus": "¹⁷O", "count": 1, "place_Å": "-0.22 1.98 3.06", "from_the_nearest_atom_with_the_most_spin_Å": 2.61, "neighbours": "3 Hf at 2.05 to 2.20 Å", "spin_on_each_atom": {"HSE06": 0.08, "DD-PBE0": 0.085, "r²SCAN": 0.101, "PBEsol": 0.105}, "spin_in_its_sphere_in_HSE06": {"s": 0.003, "p": 0.073}, "isotropic_a_MHz": {"HSE06": -16.4, "DD-PBE0": -15.9, "r²SCAN": -20.3, "PBEsol": -9.86}, "core's_part_of_a_in_HSE06_MHz": 11.7, "axial_b_MHz": {"HSE06": -13.9, "DD-PBE0": -14.7, "r²SCAN": -16.9, "PBEsol": -16.3}, "principal_values_in_HSE06_MHz": [-44.3, -2.79, -2.25], "axis_of_b_in_HSE06": "-0.15 0.05 0.99", "quadrupole_coupling_eQVzz/h_MHz": {"HSE06": -1.89, "DD-PBE0": -1.96, "r²SCAN": -2.08, "PBEsol": -1.89}, "η_in_HSE06": 0.8}, {"nucleus": "¹⁷O", "count": 1, "place_Å": "0.59 2.02 -1.99", "from_the_nearest_atom_with_the_most_spin_Å": 2.71, "neighbours": "2 Hf at 2.04 Å and 1 Sc at 2.13 Å", "spin_on_each_atom": {"HSE06": 0.046, "DD-PBE0": 0.051, "r²SCAN": 0.077, "PBEsol": 0.09}, "spin_in_its_sphere_in_HSE06": {"s": 0.001, "p": 0.042}, "isotropic_a_MHz": {"HSE06": -7.05, "DD-PBE0": -6.97, "r²SCAN": -12.0, "PBEsol": -5.74}, "core's_part_of_a_in_HSE06_MHz": 6.8, "axial_b_MHz": {"HSE06": -8.17, "DD-PBE0": -8.91, "r²SCAN": -12.7, "PBEsol": -13.9}, "principal_values_in_HSE06_MHz": [-23.4, 1.3, 0.94], "axis_of_b_in_HSE06": "-0.27 0.56 0.79", "quadrupole_coupling_eQVzz/h_MHz": {"HSE06": 0.99, "DD-PBE0": 1.02, "r²SCAN": 1.24, "PBEsol": 1.26}, "η_in_HSE06": 0.5}, {"nucleus": "¹⁷O", "count": 1, "place_Å": "-0.31 5.32 -0.49", "from_the_nearest_atom_with_the_most_spin_Å": 2.83, "neighbours": "3 Hf at 2.03 to 2.16 Å", "spin_on_each_atom": {"HSE06": 0.038, "DD-PBE0": 0.041, "r²SCAN": 0.053, "PBEsol": 0.061}, "spin_in_its_sphere_in_HSE06": {"s": 0.001, "p": 0.035}, "isotropic_a_MHz": {"HSE06": -6.11, "DD-PBE0": -5.87, "r²SCAN": -8.68, "PBEsol": -3.62}, "core's_part_of_a_in_HSE06_MHz": 5.7, "axial_b_MHz": {"HSE06": -6.84, "DD-PBE0": -7.25, "r²SCAN": -9.09, "PBEsol": -9.68}, "principal_values_in_HSE06_MHz": [-19.8, 0.92, 0.54], "axis_of_b_in_HSE06": "-0.44 0.90 0.01", "quadrupole_coupling_eQVzz/h_MHz": {"HSE06": -1.07, "DD-PBE0": -1.07, "r²SCAN": -1.11, "PBEsol": -1.02}, "η_in_HSE06": 0.59}, {"nucleus": "¹⁷⁷Hf", "count": 1, "place_Å": "-1.62 3.96 0.25", "from_the_nearest_atom_with_the_most_spin_Å": 2.15, "neighbours": "7 O at 2.03 to 2.23 Å", "spin_on_each_atom": {"HSE06": -0.012, "DD-PBE0": -0.012, "r²SCAN": -0.013, "PBEsol": -0.01}, "spin_in_its_sphere_in_HSE06": {"s": -0.001, "p": -0.001, "d": -0.013}, "isotropic_a_MHz": {"HSE06": -18.2, "DD-PBE0": -17.8, "r²SCAN": -17.3, "PBEsol": -12.6}, "axial_b_MHz": {"HSE06": -0.72, "DD-PBE0": -0.68, "r²SCAN": -0.58, "PBEsol": -0.34}, "principal_values_in_HSE06_MHz": [-19.7, -18.0, -17.1], "axis_of_b_in_HSE06": "0.76 -0.65 0.05"}, {"nucleus": "¹⁷⁷Hf", "count": 1, "place_Å": "0.99 3.53 2.46", "from_the_nearest_atom_with_the_most_spin_Å": 2.23, "neighbours": "7 O at 2.05 to 2.23 Å", "spin_on_each_atom": {"HSE06": -0.012, "DD-PBE0": -0.012, "r²SCAN": -0.012, "PBEsol": -0.009}, "spin_in_its_sphere_in_HSE06": {"p": -0.001, "d": -0.012}, "isotropic_a_MHz": {"HSE06": -15.8, "DD-PBE0": -15.5, "r²SCAN": -15.2, "PBEsol": -11.6}, "axial_b_MHz": {"HSE06": -0.61, "DD-PBE0": -0.59, "r²SCAN": -0.51, "PBEsol": -0.29}, "principal_values_in_HSE06_MHz": [-17.0, -15.6, -14.8], "axis_of_b_in_HSE06": "0.38 0.57 0.73"}], "agreement_between_methods": {"about": "Each is against HSE06. The overlap is 1 − Σ|s − s′|/Σ(|s| + |s′|) over all atoms, and is 1 where their spins are the same. The counts and the mean are over the shells above that have a principal value of 5 MHz or more in HSE06, and the mean is of the changes' sizes, in the principal value whose axis lies nearest to that of HSE06's largest. DD-PBE0 has nearly HSE06's share of exact exchange in this host, so their agreement is little test.", "DD-PBE0": {"overlap_of_the_atoms'_spins": 0.98, "shells_with_the_same_sign_of_a": "7 of 7", "same_strongest_shell": true, "mean_change_in_the_largest_principal_value_percent": 3}, "r²SCAN": {"overlap_of_the_atoms'_spins": 0.87, "shells_with_the_same_sign_of_a": "7 of 7", "same_strongest_shell": true, "mean_change_in_the_largest_principal_value_percent": 20}, "PBEsol": {"overlap_of_the_atoms'_spins": 0.69, "shells_with_the_same_sign_of_a": "7 of 7", "same_strongest_shell": true, "mean_change_in_the_largest_principal_value_percent": 29}}, "host_crystal": {"space_group": "P2_1/c", "primitive_cell_Å": ["5.1136 0.0000 -0.0068", "0.0000 5.1816 0.0000", "-0.8647 0.0000 5.2237"], "supercell_matrix": [[-1, 2, -1], [1, 2, 1], [2, -1, -1]], "nearest_image_Å": 12.4}, "run_times": ["a rough start in PBEsol or PBEsol+U, an HSE06 relaxation, and the couplings in HSE06 and then in the three other methods, in VASP (144 atoms): 7,024 s on 16 vCPUs (AMD EPYC)."]}